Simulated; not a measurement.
{"formula": "MgFeCrO4", "space_group": "Imma", "property": "electric field gradients and quadrupole couplings", "method": {"name": "r²SCAN+U (U = 2.5 eV on Fe and 1 eV on Cr)", "program": "dft", "known_error": "In our tests on 74 crystals, none a known magnet or with a U, 83 quadrupole couplings lay typically 10% from the measured ones, but small ones can be far off, and in four salts with nearly degenerate d orbitals Fe's Mössbauer splittings were mostly 1.6 to 3 times too large."}, "notes": ["The gradients are for atoms at rest. Vzz is the tensor's principal value of largest size. A coupling is the size of eQVzz/h, for the isotope's tabulated quadrupole moment Q (Stone, IAEA, INDC(NDS)-0833, 2021). A site's number counts its element's sites in the structure's order.", "The gradients are those of the magnetic state, whose order, uneven filling of the orbitals or slight distortion can give a site a gradient or an asymmetry that the structure's symmetry forbids. Where it makes a site's atoms differ, the largest is given. An NQR line leaves out the hyperfine field of that order, which would split it.", "The remaining notes are on the crystal's structure and ground state.", "In our tests on oxides, the gap in r²SCAN with a U missed measured ones by 0.5 eV on average, and was about as often too wide as too narrow.", "r²SCAN+U can choose the wrong magnetic order, or give one to a crystal that really has none."], "caution": "Some of these results are doubtful; see the notes after them.", "values": {"sites": {"Mg": {"Vzz_1e21_V_per_m2": 0.086, "asymmetry": 0.2, "Vzz_axis": "along c", "isotope": "25Mg", "quadrupole_coupling_size_MHz": 0.414, "highest_NQR_line_MHz": 0.123}, "Fe": {"Vzz_1e21_V_per_m2": -1.59, "asymmetry": 0.82}, "Cr": {"Vzz_1e21_V_per_m2": 0.92, "asymmetry": 0.4, "isotope": "53Cr", "quadrupole_coupling_size_MHz": 3.35, "highest_NQR_line_MHz": 1.72}, "O1": {"Vzz_1e21_V_per_m2": 1.07, "asymmetry": 0.47, "isotope": "17O", "quadrupole_coupling_size_MHz": 0.663, "highest_NQR_line_MHz": 0.191}, "O2": {"Vzz_1e21_V_per_m2": -1.25, "asymmetry": 0.61, "isotope": "17O", "quadrupole_coupling_size_MHz": 0.772, "highest_NQR_line_MHz": 0.218}}}, "structure": {"cell": {"a": 5.944, "b": 5.956, "c": 8.386}, "sites": [["Mg", "4e", 0, 0.25, 0.6267], ["Fe", "4c", 0.25, 0.25, 0.25], ["Cr", "4a", 0, 0, 0], ["O", "8h", 0, 0.0192, 0.2378], ["O", "8i", 0.2257, 0.25, 0.0076]], "relaxed_in": "r²SCAN+U (U = 2.5 eV on Fe and 1 eV on Cr)", "starting_structure": "a calculated one from the Materials Project"}, "ground_state": {"method": "r²SCAN+U", "program": "dft", "energy_above_hull_meV_per_atom": 21, "magnetic_order": "ferrimagnetic"}, "notes_on_the_results": {"notes": ["Where the asymmetry is near 1, Vzz's sign and axis say little."]}, "run_times": {"this_property": ["r²SCAN+U single point with electric field gradients (14 atoms, 300 k-points, spin-polarised): 19 s on 16 vCPUs (AMD EPYC)."]}}